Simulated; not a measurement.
{"formula": "FeGa4Al", "space_group": "I4/mcm", "property": "surface energy and work function", "of": {"face": "(0 0 1)", "terminations": ["Al, with 2 Ga at 1.39 Å beneath it as cut", "2 Ga, with Fe at 1.01 Å beneath it as cut"]}, "method": {"name": "r²SCAN on a slab", "program": "dft", "known_error": "In our r²SCAN tests on four faces of Fe and Ni, work functions were 0.25 to 1.0 eV too low, and Fe's mean surface energy matched measurement; other magnets' are untested."}, "notes": ["The slab was started in the crystal's magnetic order, and no other was tried at the face.", "The surface stress is rough: in our test on one face of a metal, it went from 0.8 to 1.9 N/m with the mesh and the thickness.", "The moments are sizes, for each element's outermost atoms, however deep those lie. Each is within a sphere whose radius is about 0.4 of its atom's shortest bond, so a change in that bond at the face changes the value by that alone.", "The cut breaks 20.2 Ga–Al (2.76 Å), 10.1 Ga–Ga (2.77 Å) and 5.1 Fe–Al (2.40 Å) bonds per nm², for the two new faces together.", "The slab's two sides differ, so its energy and stress are their means, and any pair of numbers is in the order of the terminations.", "The slab is bare and stoichiometric. A learned potential (PET-OMat) chose its cut and starting positions, from which r²SCAN relaxed it, with its middle held. A reconstruction may have been missed, and no other thickness was tried.", "The remaining notes are on the crystal's structure and ground state.", "r²SCAN puts the magnetic metals Cr, Fe and Co too low in energy beside many of their compounds, so one that has been made can seem unstable, most of all where that element is among its competing phases.", "r²SCAN can give a metal moments that are too large, or that the real one lacks, and can choose the wrong order."], "caution": "Some of these results are doubtful; see the notes after them.", "structure": {"cell": {"a": 6.287, "c": 9.59}, "sites": [["Fe", "4a", 0, 0, 0.25], ["Ga", "16l", 0.1541, 0.6541, 0.1446], ["Al", "4c", 0, 0, 0]], "relaxed_in": "r²SCAN", "starting_structure": "a calculated one from the Alexandria database", "slab": {"atoms": 36, "thickness_A": 14.4, "surface_cell": {"a": 6.29, "b": 6.29, "gamma": 90.0}}}, "values": {"mean_surface_energy_J_per_m2": 1.14, "work_function_eV": [4.38, 4.37], "mean_tensile_surface_stress_averaged_over_directions_N_per_m": 0.8, "outer_atoms_move_out_from_slab_middle_A": [{"Al": -0.4}, {"Ga": {"least": -0.04, "greatest": 0.08}}], "moment_within_spheres_of_topmost_atoms_μB": [{"Fe": 1.25}, {"Fe": 1.87}], "their_moment_within_spheres_in_the_crystal_μB": [{"Fe": 1.74}, {"Fe": 1.74}]}, "ground_state": {"method": "r²SCAN", "program": "dft", "energy_above_hull_meV_per_atom": 49, "magnetic_order": "ferromagnetic"}, "notes_on_the_results": {"notes": ["Relaxing forms new Ga–Ga bonds of 2.47 Å in place of severed ones.", "It moves Ga atoms by up to 1.8 Å, so the values are of a face that has rearranged, and may no longer end as it was cut.", "Another cut of this face gives 1.14 J/m²."]}, "run_times": {"this_property": ["The learned potential PET-OMat, first guess at the structure, which DFT may not use (12 atoms): 8 s on 4 vCPUs (Intel Xeon).", "The learned potential PET-OMat, screening and relaxations of candidate slabs, 3 runs (at most 96 atoms): from 92 s (1 face) to 6.4 min (12 faces) on 16 vCPUs (AMD EPYC), summing to 11 min.", "r²SCAN relaxation in a fixed cell, 5 runs (spin-polarised, cell with vacuum): from 75 s (36 atoms, 36 k-points, 5 steps) to 14 min (72 atoms, 18 k-points, 16 steps) on 16 vCPUs (AMD EPYC), summing to 27 min.", "r²SCAN single point, 10 runs (spin-polarised): from 55 s (12 atoms, 1,134 k-points) to 7.0 min (72 atoms, 45 k-points, cell with vacuum) on 16 vCPUs (AMD EPYC), summing to 31 min.", "Together these used 18 vCPU-hours.", "These runs were for 5 cuts of its faces together."]}}